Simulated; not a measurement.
{"formula": "CaCl2·2H2O", "space_group": "Pbcn", "property": "phonon spectrum", "method": {"name": "harmonic phonons by finite displacements in r²SCAN+rVV10", "program": "The DFT code for the forces and phonopy 4.13 for the interpolation, with our own scripts for the force constants and sums", "known_error": "In our tests of r²SCAN on insulators without moments, the highest optical frequency at Γ, without any longitudinal shift, was typically 1.3% from the measured one (91 crystals) and the entropy at 298 K 1.2% (62), with nine in ten within about 6 and 4%, but one soft polar mode was 30% too low."}, "notes": ["The force constants are from frozen waves at 8 distinct wavevectors, on a superlattice that is at least 11 Å across.", "The LO–TO splitting is from Born charges and ε∞ found by perturbation theory with r²SCAN.", "The optical frequencies at Γ are without the shift of the longitudinal modes.", "The sums over the modes are given whether or not the crystal survives to each temperature, and leave out anharmonicity and thermal expansion.", "An instability between the calculated wavevectors could be missed, as could a weak one to a uniform strain.", "The Debye temperature is that of a Debye spectrum with the same mean frequency, and can lie far from the usual one, which rests on the sound waves.", "The dispersion's lines are in the reciprocal axes of the conventional cell, and run from Γ up to the wave that doubles the primitive cell. A point with * is interpolated, which is least sure for the lowest branches, and can make a real mode imaginary. At ζ = 0 the longitudinal modes have their shift for that direction. Only the lowest and the highest modes are listed, and … stands for the rest.", "Wavevectors q are in the reciprocal axes of the conventional cell.", "The remaining notes are on the crystal's structure and ground state.", "A real form can lie above another if it is made at high pressure or temperature. DFT can also misrank two forms, as r²SCAN puts rutile above anatase, and hcp Co above bcc.", "The gap in r²SCAN+rVV10 is typically 20 to 30% too narrow, by our tests."], "caution": "Some of these results are doubtful; see the notes after them.", "structure": {"cell": {"a": 5.85, "b": 7.326, "c": 11.83}, "sites": [["Ca", "4c", 0, 0.2389, 0.25], ["O", "8d", 0.2258, 0.2809, 0.611], ["H", "8d", 0.0795, 0.2172, 0.6123], ["H", "8d", 0.2695, 0.1508, 0.0405], ["Cl", "8d", 0.218, 0.0337, 0.8693]], "relaxed_in": "r²SCAN+rVV10", "starting_structure": "a measured one from the Crystallography Open Database"}, "values": {"has_imaginary_modes": null, "highest_frequency_cm-1": 3660, "optical_frequencies_at_gamma_cm-1": [26, 50, 65, 73, 74, 74, 82, 85, 85, 87, 88, 89, 90, 95, 101, 104, 107, 107, 110, 113, 119, 121, 123, 128, 128, 136, 143, 149, 160, 164, 168, 179, 182, 182, 184, 195, 197, 199, 200, 208, 210, 216, 222, 223, 228, 236, 244, 244, 261, 327, 329, 329, 330, 380, 382, 393, 397, 421, 425, 426, 428, 440, 446, 453, 485, 500, 501, 501, 503, 504, 514, 516, 517, 532, 550, 560, 570, 572, 573, 575, 598, 1617, 1619, 1622, 1624, 1633, 1637, 1640, 1642, 3524, 3527, 3528, 3528, 3532, 3537, 3538, 3543, 3581, 3582, 3582, 3585, 3605, 3609, 3610, 3643], "highest_longitudinal_frequency_at_gamma_cm-1": 3660, "frequencies_at_zone_boundary_cm-1": {"q = (0, 0, 1/2)": [18, 18, 27, 27, 62, 62, 68, 68, 84, 84, 87, 87, 88, 88, 89, 89, 95, 95, 100, 100, 106, 106, 113, 113, 122, 122, 128, 128, 150, 150, 151, 151, 166, 166, 180, 180, 182, 182, 198, 198, 203, 203, 209, 209, 219, 219, 226, 226, 244, 244, 265, 265, 327, 327, 330, 330, 381, 381, 399, 399, 423, 423, 426, 426, 444, 444, 486, 486, 500, 500, 501, 501, 510, 510, 517, 517, 548, 548, 564, 564, 573, 573, 588, 588, 1620, 1620, 1621, 1621, 1639, 1639, 1640, 1640, 3525, 3525, 3529, 3529, 3536, 3536, 3541, 3541, 3582, 3582, 3583, 3583, 3608, 3608, 3644, 3644], "q = (1/2, 0, 0)": [46, 46, 48, 48, 61, 61, 76, 76, 80, 80, 80, 80, 87, 87, 92, 92, 107, 107, 108, 108, 114, 114, 114, 114, 120, 120, 128, 128, 149, 149, 153, 153, 164, 164, 174, 174, 188, 188, 192, 192, 197, 197, 198, 198, 222, 222, 223, 223, 248, 248, 256, 256, 325, 325, 330, 330, 388, 388, 389, 389, 431, 431, 433, 433, 448, 448, 456, 456, 499, 499, 506, 506, 514, 514, 514, 514, 548, 548, 558, 558, 570, 570, 577, 577, 1629, 1629, 1629, 1629, 1633, 1633, 1634, 1634, 3530, 3530, 3533, 3533, 3539, 3539, 3542, 3542, 3595, 3595, 3597, 3597, 3604, 3604, 3606, 3606], "q = (0, 1/2, 0)": [46, 46, 58, 58, 59, 59, 64, 64, 69, 69, 75, 75, 92, 92, 93, 93, 105, 105, 106, 106, 114, 114, 117, 117, 124, 124, 125, 125, 156, 156, 161, 161, 165, 165, 165, 165, 183, 183, 187, 187, 199, 199, 199, 199, 230, 230, 236, 236, 238, 238, 254, 254, 326, 326, 332, 332, 386, 386, 388, 388, 426, 426, 436, 436, 436, 436, 465, 465, 494, 494, 503, 503, 514, 514, 534, 534, 555, 555, 572, 572, 573, 573, 592, 592, 1618, 1618, 1623, 1623, 1635, 1635, 1640, 1640, 3526, 3526, 3529, 3529, 3538, 3538, 3539, 3539, 3582, 3582, 3582, 3582, 3608, 3608, 3630, 3630], "q = (1/2, 1/2, 0)": [47, 47, 61, 61, 63, 63, 73, 73, 79, 79, 82, 82, 86, 86, 87, 87, 99, 99, 102, 102, 109, 109, 113, 113, 118, 118, 134, 134, 136, 136, 155, 155, 178, 178, 183, 183, 190, 190, 190, 190, 202, 202, 209, 209, 226, 226, 226, 226, 237, 237, 239, 239, 326, 326, 330, 330, 389, 389, 390, 390, 429, 429, 438, 438, 438, 438, 458, 458, 492, 492, 507, 507, 511, 511, 513, 513, 546, 546, 566, 566, 566, 566, 579, 579, 1629, 1629, 1629, 1629, 1633, 1633, 1634, 1634, 3530, 3530, 3532, 3532, 3537, 3537, 3542, 3542, 3595, 3595, 3599, 3599, 3600, 3600, 3602, 3602], "q = (1/2, 0, 1/2)": [48, 48, 48, 48, 71, 71, 71, 71, 76, 76, 76, 76, 91, 91, 91, 91, 103, 103, 103, 103, 116, 116, 116, 116, 126, 126, 126, 126, 151, 151, 151, 151, 169, 169, 169, 169, 193, 193, 193, 193, 195, 195, 195, 195, 222, 222, 222, 222, 252, 252, 252, 252, 328, 328, 328, 328, 388, 388, 388, 388, 433, 433, 433, 433, 451, 451, 451, 451, 504, 504, 504, 504, 514, 514, 514, 514, 552, 552, 552, 552, 574, 574, 574, 574, 1629, 1629, 1629, 1629, 1633, 1633, 1633, 1633, 3532, 3532, 3532, 3532, 3541, 3541, 3541, 3541, 3596, 3596, 3596, 3596, 3605, 3605, 3605, 3605], "q = (0, 1/2, 1/2)": [51, 51, 51, 51, 61, 61, 61, 61, 76, 76, 76, 76, 94, 94, 94, 94, 101, 101, 101, 101, 112, 112, 112, 112, 130, 130, 130, 130, 161, 161, 161, 161, 163, 163, 163, 163, 185, 185, 185, 185, 198, 198, 198, 198, 236, 236, 236, 236, 243, 243, 243, 243, 329, 329, 329, 329, 388, 388, 388, 388, 429, 429, 429, 429, 451, 451, 451, 451, 499, 499, 499, 499, 525, 525, 525, 525, 563, 563, 563, 563, 581, 581, 581, 581, 1620, 1620, 1620, 1620, 1638, 1638, 1638, 1638, 3527, 3527, 3527, 3527, 3539, 3539, 3539, 3539, 3583, 3583, 3583, 3583, 3619, 3619, 3619, 3619], "q = (1/2, 1/2, 1/2)": [55, 55, 55, 55, 68, 68, 68, 68, 81, 81, 81, 81, 84, 84, 84, 84, 101, 101, 101, 101, 106, 106, 106, 106, 131, 131, 131, 131, 145, 145, 145, 145, 180, 180, 180, 180, 191, 191, 191, 191, 205, 205, 205, 205, 225, 225, 225, 225, 238, 238, 238, 238, 328, 328, 328, 328, 390, 390, 390, 390, 431, 431, 431, 431, 451, 451, 451, 451, 499, 499, 499, 499, 513, 513, 513, 513, 552, 552, 552, 552, 576, 576, 576, 576, 1629, 1629, 1629, 1629, 1633, 1633, 1633, 1633, 3531, 3531, 3531, 3531, 3540, 3540, 3540, 3540, 3598, 3598, 3598, 3598, 3601, 3601, 3601, 3601]}, "dispersion_cm-1": {"(ζ, 0, 0)": {"ζ = 0": [0, 0, 0, 26, 50, 65, 73, 74, 74, 82, 85, 85, 87, 89, 89, 90, 95, "…", 3597, 3605, 3609, 3610, 3643], "ζ = 1/4*": [22, 41, 52, 56, 60, 61, 65, 66, 73, 74, 79, 83, 85, 86, 92, "…", 3599, 3603, 3604, 3609, 3629], "ζ = 1/2": [46, 46, 48, 48, 61, 61, 76, 76, 80, 80, 80, 80, 87, 87, 92, 92, 107, 107, 108, 108, 114, 114, 114, 114, 120, 120, 128, 128, 149, 149, "…", 3542, 3542, 3595, 3595, 3597, 3597, 3604, 3604, 3606, 3606]}, "(0, ζ, 0)": {"ζ = 0": [0, 0, 0, 26, 50, 65, 73, 74, 74, 82, 85, 87, 89, 89, 90, 95, 98, "…", 3585, 3605, 3609, 3610, 3660], "ζ = 1/4*": [24, 32, 38, 40, 59, 62, 66, 74, 76, 78, 82, 83, 87, 90, 90, "…", 3584, 3606, 3609, 3615, 3650], "ζ = 1/2": [46, 46, 58, 58, 59, 59, 64, 64, 69, 69, 75, 75, 91, 91, 93, 93, 105, 105, 106, 106, 114, 114, 117, 117, 124, 124, 125, 125, 156, 156, "…", 3539, 3539, 3582, 3582, 3582, 3582, 3608, 3608, 3630, 3630]}, "(0, 0, ζ)": {"ζ = 0": [0, 0, 0, 26, 50, 65, 74, 74, 75, 82, 85, 87, 88, 89, 89, 90, 95, "…", 3585, 3605, 3610, 3643, 3644], "ζ = 1/4*": [9, 14, 24, 26, 49, 66, 71, 72, 78, 83, 85, 87, 88, 89, 89, "…", 3584, 3606, 3609, 3643, 3644], "ζ = 1/2": [18, 18, 27, 27, 62, 62, 68, 68, 84, 84, 87, 87, 88, 88, 89, 89, 95, 95, 100, 100, 106, 106, 113, 113, 122, 122, 128, 128, 150, 150, "…", 3541, 3541, 3582, 3582, 3583, 3583, 3608, 3608, 3644, 3644]}}, "density_of_states": {"bin_width_cm-1": 200, "percent_of_modes": [39, 17, 22, 0, 0, 0, 0, 0, 7, 0, 0, 0, 0, 0, 0, 0, 0, 11, 4]}, "mean_frequency_cm-1": 855, "mean_frequency_by_element_cm-1": {"Ca": 193, "O": 362, "H": 1622, "Cl": 145}, "debye_temperature_of_the_mean_frequency_K": 1640, "widest_gap_cm-1": 1882, "branch_groups": [{"branches": 52, "range_cm-1": [0, 274], "kinetic_energy_percent": {"Cl": 46, "O": 30, "Ca": 20}}, {"branches": 4, "range_cm-1": [325, 332], "kinetic_energy_percent": {"O": 85, "H": 11}}, {"branches": 4, "range_cm-1": [380, 401], "kinetic_energy_percent": {"O": 48, "Ca": 37, "H": 14}}, {"branches": 24, "range_cm-1": [421, 598], "kinetic_energy_percent": {"H": 93}}, {"branches": 8, "range_cm-1": [1617, 1642], "kinetic_energy_percent": {"H": 93}}, {"branches": 8, "range_cm-1": [3524, 3559], "kinetic_energy_percent": {"H": 96}}, {"branches": 8, "range_cm-1": [3581, 3660], "kinetic_energy_percent": {"H": 93}}], "zero_point_energy_meV_per_atom": 159.0, "vibrational_free_energy_meV_per_atom": {"50 K": 159, "100 K": 156, "200 K": 144, "298 K": 125, "600 K": 37, "1000 K": -126}, "vibrational_entropy_J_per_K_mol_atoms": {"50 K": 2.5, "100 K": 7.2, "200 K": 15.3, "298 K": 21.4, "600 K": 33.9, "1000 K": 44.1}, "isochoric_heat_capacity_J_per_K_mol_atoms": {"50 K": 4.6, "100 K": 9.1, "200 K": 14.1, "298 K": 16.4, "600 K": 19.2, "1000 K": 20.8}, "isochoric_specific_heat_at_298_K_J_per_g_K": 1.01, "mean_on_site_force_constant_N_per_m": {"Ca": 118, "O": 568, "H": 269, "Cl": 54}, "rms_displacement_along_one_axis_at_298_K_Å": null, "rms_displacement_along_one_axis_at_0_K_Å": null, "rms_displacement_by_axis_at_298_K_Å": null}, "measured": ["Measured: heat capacity 172 J/(mol K) for CaCl2(H2O)2 (298 K)."], "ground_state": {"method": "r²SCAN+rVV10", "program": "dft", "energy_above_hull_meV_per_atom": 18, "magnetic_order": "none"}, "notes_on_the_results": {"notes": ["The mode of 18 cm⁻¹ at q = (0, 0, 1/2) is within the calculation's noise of zero, and so might be imaginary.", "The zone's boundary is listed only where a wave doubles the cell. The softest mode there has 47% of its kinetic energy on Cl, 28% on Ca and 22% on O, and moves the atoms mostly along a.", "A mode at Γ or on the zone's boundary is too soft, beside the calculation's noise, to be sure of its frequency or that it's real, so the displacements are unsettled and may be far off, and the sums at 50 to 200 K are less sure than the rest.", "The remaining notes are on the crystal's structure and ground state.", "The crystal lies 18 meV per atom above another structure of this formula, one built by analogy with a form of SrO₂H₄Cl₂, in space group C2/c."]}, "run_times": {"this_property": ["r²SCAN+rVV10 single point, 127 runs: from 8 s (36 atoms, 32 k-points) to 38 s (72 atoms, 16 k-points) on 16 vCPUs, summing to 42 min.", "r²SCAN DFPT permittivity and Born charges with their ground state (36 atoms, 16 k-points, further k-points of its own for the field's response): 14 s on 16 vCPUs (AMD EPYC).", "phonopy, phonon spectrum and thermal properties from given force constants (36 atoms): 7 s on 4 vCPUs (AMD EPYC).", "phonopy, phonon density of states from given force constants (36 atoms): 3 s on 4 vCPUs (AMD EPYC).", "phonopy, phonon dispersion from given force constants (36 atoms): 2 s on 4 vCPUs (AMD EPYC).", "Together these used 11 vCPU-hours."]}}